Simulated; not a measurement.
{"formula": "Ta3MnB7", "space_group": "Cmcm", "property": "relaxed structure and formation energy", "method": {"name": "r²SCAN", "program": "dft", "known_error": "On alloys and other crystals with few anions or none in our tests, it missed measured formation enthalpies by 0.05 eV per atom and volumes by 1.5% on average. Its competing phases and elements may have used one too. Put on one zero, their energies agreed within 0.13 meV per atom in nine of ten, but about one magnetic run in fifty ended in another state."}, "notes": ["A learned potential took the relaxation's first steps, and DFT finished it. No distortion of lower symmetry was looked for, except any that an order of spins or orbitals brings, so the crystal may be unstable against one.", "The values with spin–orbit coupling rest on a further run, with no atom moved. All the others leave it out.", "The hull is built from a list of measured and predicted phases of these elements, in the same method. Most of those were relaxed by a learned potential and then loosely by DFT, which in a few left the potential's cell as it was.", "In our tests the cohesive energies of 22 transition metals missed by 0.4 eV per atom on average, and a compound carries its elements' errors in proportion.", "The states at the Fermi level are averaged over about 0.1 eV.", "A label such as Ta1 counts that element's sites, in the structure's order.", "The formation energy is relative to bcc Ta, antiferromagnetic δ-Mn (lower in r²SCAN than its usual form) and α-rhombohedral B.", "Our list of phases has no other structure of this formula, so none was compared."], "values": {"formation_energy_eV_per_atom": -0.643, "energy_above_hull_meV_per_atom": 56, "cohesive_energy_eV_per_atom": 7.05, "band_gap_eV": 0.0, "states_at_fermi_level_per_eV_per_atom": 0.28, "unenhanced_sommerfeld_coefficient_mJ_per_K2_per_mol_of_atoms": 0.65, "density_g_per_cm3": 11.32, "volume_Å3_per_atom": 8.98, "magnetic_order": "none", "formation_energy_with_spin_orbit_eV_per_atom": -0.638, "band_gap_with_spin_orbit_eV": 0.0, "states_at_fermi_level_with_spin_orbit_per_eV_per_atom": 0.28, "dimensions_of_bonding": 3, "is_polar": false, "nearest_neighbours_Å": {"B–B": 1.7, "Mn–B": 2.15, "Ta–B": 2.37}, "neighbours": {"Ta1": "11 B at 2.46 to 2.60 Å, 1 Mn at 2.85 Å and 8 Ta (4 at 3.11, 2 at 3.17 and 2 at 3.35 Å)", "Ta2": "11 B at 2.37 to 2.46 Å, 2 Mn at 2.79 Å and 7 Ta at 3.11 to 3.44 Å", "Mn": "10 B (4 at 2.15, 4 at 2.16 and 2 at 2.29 Å) and 5 Ta (4 at 2.79 and 1 at 2.85 Å)", "B1": "2 B at 1.79 Å (99° apart), 2 Mn at 2.29 Å and 5 Ta (4 at 2.41 and 1 at 2.60 Å)", "B2": "3 B (1 at 1.70 and 2 at 1.81 Å) and 6 Ta at 2.37 to 2.51 Å", "B3": "3 B (1 at 1.70, 1 at 1.72 and 1 at 1.74 Å), 2 Mn at 2.16 Å and 4 Ta (2 at 2.43 and 2 at 2.46 Å)", "B4": "3 B (1 at 1.71, 1 at 1.74 and 1 at 1.79 Å), 2 Mn at 2.15 Å and 4 Ta (2 at 2.37 and 2 at 2.43 Å)"}, "shortest_distances_of_other_pairs_Å": {"Mn–Mn": 3.17}, "lowest_mixture_of_other_formulas": [{"formula": "Ta5B12", "space_group": "R-3m", "share_of_atoms": 0.483, "formation_energy_eV_per_atom": -0.711, "structure_is_from": "our own calculations"}, {"formula": "TaMn2B4", "space_group": "Immm", "share_of_atoms": 0.318, "formation_energy_eV_per_atom": -0.599, "structure_is_from": "the Materials Project"}, {"formula": "Ta3B4", "space_group": "Immm", "share_of_atoms": 0.199, "formation_energy_eV_per_atom": -0.827, "structure_is_from": "the Materials Project"}], "energy_above_that_mixture_meV_per_atom": 56}, "structure": {"cell": {"a": 3.175, "b": 14.198, "c": 8.766}, "sites": [["Ta", "4c", 0, 0.2494, 0.25], ["Ta", "8f", 0, 0.1066, 0.5535], ["Mn", "4c", 0, 0.0483, 0.25], ["B", "4c", 0, 0.4324, 0.25], ["B", "8f", 0, 0.2728, 0.5336], ["B", "8f", 0, 0.3681, 0.6518], ["B", "8f", 0, 0.4854, 0.5947]], "relaxed_in": "r²SCAN", "before_relaxation": {"source": "a calculated one from the Alexandria database", "space_group": "Cmcm", "cell": {"a": 3.198, "b": 14.281, "c": 8.783}, "sites": [["Ta", "4c", 0, 0.2494, 0.25], ["Ta", "8f", 0, 0.1065, 0.554], ["Mn", "4c", 0, 0.0491, 0.25], ["B", "4c", 0, 0.4324, 0.25], ["B", "8f", 0, 0.2729, 0.533], ["B", "8f", 0, 0.3682, 0.6517], ["B", "8f", 0, 0.4855, 0.5948]]}}, "notes_on_the_results": {"notes": ["The relaxed crystal is itself among the listed phases, one from Alexandria.", "No lower state came from starting with parallel or opposed spins."]}, "run_times": {"relaxation_and_ground_state": ["The learned potential PET-OMat, first guess at the structure, which DFT may not use (22 atoms): 15 s on 4 vCPUs (AMD EPYC).", "r²SCAN single point (22 atoms, 81 k-points, spin-polarised): 31 s on 4 vCPUs (AMD EPYC).", "r²SCAN single point, 17 runs: from 7 s (22 atoms, 240 k-points, light settings) to 56 s (44 atoms, 120 k-points, spin-polarised, light settings) on 16 vCPUs (AMD EPYC), summing to 7.9 min.", "r²SCAN relaxation, 5 runs: from 16 s (22 atoms, 240 k-points, 6 steps) to 85 s (44 atoms, 90 k-points, spin-polarised, 9 steps) on 16 vCPUs (AMD EPYC), summing to 3.8 min.", "r²SCAN single point with band energies (22 atoms, 240 k-points, bands at 204 k-points): 18 s on 16 vCPUs (AMD EPYC).", "r²SCAN single point with density of states (22 atoms, 108 k-points, 864-point k-mesh for the density of states): 12 s on 16 vCPUs (AMD EPYC).", "r²SCAN+SOC single point with density of states (22 atoms, 108 k-points, 864-point k-mesh for the density of states): 44 s on 16 vCPUs (AMD EPYC).", "Together these used 3.5 vCPU-hours."]}}